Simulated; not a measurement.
{"formula": "Nb2Ni3S8", "space_group": "Pbam", "property": "orbital make-up of the electronic states", "method": {"name": "r²SCAN, with Löwdin's projections of the states", "program": "our DFT code", "known_error": "In our tests on 61 crystals, our DFT code and VASP agreed within 0.05 eV on a centre and 1 point on a share nine times in ten, but another choice of orbitals often changes a share by 10 to 60% of itself, and typically moves a centre by 0.1 eV, or by 0.3 for an early metal's d and 0.7 for a metal's p."}, "notes": ["Our DFT code projects the states on free atoms' orbitals, made orthogonal by Löwdin's method, and our own script averages over energy, so counts and shares are approximate.", "A shell's centre is the mean energy of the middle 80% of its filled states, over all its element's atoms, and its marks are the means around their 10% and 90% points. Its count includes its share of the bonds, so a formally empty shell has one too.", "Energies are from the valence-band top, and states are counted down to −12 eV, or −17 for Nb 4d and S 3p. A shell may have gaps between its marks, so its centre is a mean and needn't be a level. Weight in a distant band can pull a mark far out, and the centre too.", "The shares of the highest filled and the lowest empty state are means over any states that are degenerate with them. Those within 0.3 eV can differ, since a flatter band nearby can outweigh that state.", "The rest of the states lies in shells that aren't named, such as most elements' outer s, or in no orbital, as between the atoms. Most metals' empty p shells aren't projected on, so their neighbours' counts and shares take in part of that weight."], "caution": "The crystal's structure or ground state is in some doubt; see the notes after the results.", "structure": {"cell": {"a": 10.369, "b": 14.232, "c": 3.332}, "sites": [["Ni", "2a", 0, 0, 0], ["Ni", "4g", 0.1482, 0.267, 0], ["Nb", "4h", 0.1878, 0.8742, 0.5], ["S", "4g", 0.0138, 0.8451, 0], ["S", "4g", 0.2119, 0.0004, 0], ["S", "4h", 0.0791, 0.3594, 0.5], ["S", "4h", 0.2326, 0.7079, 0.5]], "relaxed_in": "r²SCAN", "starting_structure": "a calculated one from the Open Quantum Materials Database"}, "values": {"filled_shells": {"Ni 3d": {"electrons_per_atom": 8.6, "centre_eV": -2.04, "lower_mark_eV": -4.2, "upper_mark_eV": -0.7}, "Nb 4d": {"electrons_per_atom": 4.0, "centre_eV": null, "lower_mark_eV": null, "upper_mark_eV": -0.8}, "S 3p": {"electrons_per_atom": 4.4, "centre_eV": -3.23, "lower_mark_eV": -5.4, "upper_mark_eV": -0.8}}, "shares_within_0.3_eV_of_the_valence_band_top_percent": {"S 3p": 49, "Ni 3d": 34, "Nb 4d": 14, "the rest": 3}, "shares_within_0.3_eV_of_the_conduction_band_bottom_percent": {"Nb 4d": 57, "S 3p": 20, "Ni 3d": 13, "the rest": 10}, "shares_of_the_highest_filled_state_percent": {"S 3p": 42, "Ni 3d": 28, "Nb 4d": 23, "the rest": 7}, "shares_of_the_lowest_empty_state_percent": {"Nb 4d": 65, "S 3p": 13, "Ni 3d": 12, "the rest": 11}}, "ground_state": {"method": "r²SCAN", "program": "our DFT code", "energy_above_hull_meV_per_atom": 0, "magnetic_order": "none"}, "notes_on_the_results": {"notes": ["Part of Nb 4d lies far down, among the s bands, which pull its lower mark down to −9.8 eV, and can pull its centre too, which comes out at −3.46 eV, so neither is given as a value.", "The remaining notes are on the crystal's structure and ground state.", "In r²SCAN, a gap as narrow as this crystal's is often half the real one, or less."]}, "run_times": {"this_property": ["Our DFT code, r²SCAN single point with density of states (26 atoms, 81 k-points, 408-point k-mesh for the density of states): 68 s on 16 vCPUs (AMD EPYC)."]}}